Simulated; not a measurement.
{"formula": "LaNi2AsN", "space_group": "Cmcm", "property": "vacancy", "of": {"defect": "As vacancy", "charge": 0}, "method": {"name": "r²SCAN supercell, relaxed in a fixed cell", "program": "dft", "known_error": "In 25 pure metals the vacancy's energy was 0.3 eV from the measured one on average and up to 1.1 eV off; no alloy or metallic compound was checked, and of magnetic compounds only two oxides, whose O vacancies were 0.3 and 0.9 eV too high."}, "notes": ["It is in a supercell of 60 atoms that repeats every 10.5 Å.", "In the compound the chemical potential of As is at most its element's, and wherever it is lower, the vacancy costs less by as much."], "structure": {"cell": {"a": 3.702, "b": 11.374, "c": 6.919}, "sites": [["La", "4c", 0, 0.4616, 0.25], ["Ni", "8f", 0, 0.1689, 0.0533], ["As", "4c", 0, 0.7319, 0.25], ["N", "4a", 0, 0, 0]], "relaxed_in": "r²SCAN", "starting_structure": "a calculated one from the Materials Project"}, "values": {"formation_energy_with_its_atom_put_in_its_element_eV": 3.11, "the_same_with_no_atom_moved_eV": 3.41, "element_as": "black As (space group Cmce, not its usual form)", "change_of_net_moment_muB": 0.0}, "ground_state": {"method": "r²SCAN", "program": "dft", "energy_above_hull_meV_per_atom": 0, "magnetic_order": "none"}, "notes_on_the_results": {"notes": ["Relaxing moves the nearest atoms: 6 Ni by 0.16 Å outwards on average.", "A learned potential (PET-OMat) gave DFT its first guess, and found no other low minimum by pushing the atoms around this vacancy."]}, "run_times": {"this_property": ["The learned potential PET-OMat, relaxations of a supercell with a vacancy (59 atoms, 1 defect position): 28 s on 16 vCPUs (Intel Xeon).", "r²SCAN relaxation in a fixed cell, 2 runs (16 k-points, 5 steps): 26 s (60 atoms) and 34 s (59 atoms) on 16 vCPUs (Intel Xeon).", "r²SCAN single point, 5 runs: from 19 s (10 atoms, 1,152 k-points) to 6.1 min (59 atoms, 192 k-points) on 16 vCPUs (Intel Xeon), summing to 9.4 min.", "r²SCAN single point (10 atoms, 96 k-points): 10 s on 4 vCPUs (Intel Xeon).", "Together these used 2.9 vCPU-hours.", "Its runs, timed or not, include those on the perfect crystal, but not any shared ones behind its element's energy."]}}